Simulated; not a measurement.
{"formula": "FeIr8", "space_group": "I4/mmm", "property": "magnetocrystalline anisotropy and orbital moments", "method": {"name": "r²SCAN with spin–orbit coupling, in the projected form, by second variation, summed by tetrahedra", "program": "dft", "known_error": "On 20 ferromagnetic metals in our tests, given their measured structures and orders, it had the measured easy direction for 16 and the anisotropy constant within a factor of two for 10, but another order can reverse its sign. r²SCAN has no unique form for spins that can tilt. On 60 random magnets with small cells, in the DFT code but with smearing, older PAW data and coarser k-meshes, the spin–orbit part in its multicollinear form, which we trust less, differed from the projected form's by a median of 21%, and had the other sign for 6. In the projected form, second variation came within 10% of self-consistent runs for 56 of the 58 of those that had both."}, "notes": ["With so heavy an element, second variation can be a third off a self-consistent result.", "The anisotropy is for 0 K, and includes the dipolar energy. We haven't tested the orbital moments against measurements.", "An element's sites are numbered as they come in the structure.", "The remaining notes are on the crystal's structure and ground state.", "r²SCAN puts the magnetic metals Cr, Fe and Co too low in energy beside many of their compounds, so one that has been made can seem unstable, most of all where that element is among its competing phases.", "r²SCAN can give a metal moments that are too large, or that the real one lacks, and can choose the wrong order."], "values": {"anisotropy_constant_MJ_per_m3": 11.3, "anisotropy_energy_meV_per_magnetic_atom": 8.9, "easy_axis": "c", "direction_is_clear_of_the_k_point_error": true, "spin_magnetisation_T": 0.18, "orbital_moments_μB": {"spins along c": {"Fe": 0.097, "Ir1": 0.048, "Ir2": 0.019}, "spins along a": {"Fe": 0.1, "Ir1": 0.048, "Ir2": 0.013}}}, "structure": {"cell": {"a": 8.118, "c": 3.827}, "sites": [["Fe", "2a", 0, 0, 0], ["Ir", "8h", 0.3344, 0.3344, 0], ["Ir", "8i", 0.3325, 0, 0]], "relaxed_in": "r²SCAN", "starting_structure": "a calculated one from the Alexandria database"}, "ground_state": {"method": "r²SCAN", "program": "dft", "energy_above_hull_meV_per_atom": 38, "magnetic_order": "ferromagnetic"}, "notes_on_the_results": {"notes": ["Spin–orbit coupling is added to the collinear state by second variation. In r²SCAN the spin moments within atomic spheres are Fe 3.09, Ir1 −0.18, Ir2 −0.06 μB.", "The easy axis is c. Spins at right angles to it, along a, cost 8.91 meV per magnetic atom more, so K = 11.32 MJ/m³, to within about 0.57 from the k-points and how they are summed.", "In meV per magnetic atom, the energy along a less that along c is made of +8.00 from spin–orbit coupling in second variation with smearing, +0.90 from removing the smearing and +0.01 from the dipolar fields between the atoms (without a sample's shape). Half the change in each element's spin–orbit energy is Fe −0.07, Ir +7.02. That splits what two elements cause together equally between them, and would add up to the first part if second order were exact.", "Orbital moments are means over a site's atoms, projected on orthogonalised (Löwdin) atomic orbitals, in second variation, and positive where parallel to the atom's spin.", "The anisotropy field 2|K|/M would be 156.1 T and the hardness 20.70, but no field, magnetic hardness or energy product is given as a value where μ₀M is under 0.2 T.", "The dipolar part is summed over the spin density of the run without spin–orbit coupling. It leaves out each atom's field on itself, taking an atom to be all the points that lie nearest to it.", "In its projected form, r²SCAN sees the spin density only along the direction that is being tested, so a tilt of the spins away from that direction has no exchange field.", "The finest k-mesh has 2,880 points. The directions' energies are summed on it by tetrahedra, which have no smearing but converge more slowly with the k-mesh. The density, the spin and orbital moments and the elements' shares have a Gaussian smearing of 0.1 eV. The PAW data and the cutoff, of 627 eV, are the defaults of the DFT code."]}, "run_times": {"this_property": ["r²SCAN single point (9 atoms, 360 k-points, spin-polarised): 53 s on 4 vCPUs (Intel Xeon).", "NumPy and SciPy, dipolar sum over the spin density: 14 s on 4 vCPUs (Intel Xeon).", "r²SCAN single point with force-theorem magnetic anisotropy, continued from the converged state (9 atoms, 360 k-points, 2,880-point k-mesh for the non-self-consistent bands, spin-polarised): 11 min on 4 vCPUs (Intel Xeon).", "Together these used 47 vCPU-minutes."]}}